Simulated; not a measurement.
{"formula": "Pr3AsS5Cl2", "space_group": "Cc", "property": "surface energy and band edges", "of": {"face": "(0 1 0)", "termination": "2 Cl, with 3 Pr at 1.32 Å, As at 1.44 Å and 2 S at 2.21 Å beneath it as cut"}, "method": {"name": "r²SCAN on a slab, with HSE06 for the band edges that are marked so", "program": "our DFT code", "known_error": "In our tests on ten faces, ionisation energies were on average 0.4 eV off in HSE06 and 0.8 in r²SCAN, and up to 1.1 and 1.7 too low (MgO), and seven faces' affinities 0.3 and 0.4 eV off on average, and up to 0.9 and 1.2; the surface energy is untested."}, "notes": ["The band edges are the crystal's own, and leave out the face's states in the gap.", "The cut isn't flat, but goes round some atoms.", "The band edges leave out the 4f levels of Pr, which may really lie in the gap and set the ionisation energy or the affinity.", "The slab is bare and stoichiometric. A learned potential (PET-OMat) chose its cut and starting positions, from which r²SCAN relaxed it, with its middle held. A reconstruction may have been missed.", "The remaining notes are on the crystal's structure and ground state.", "Pr is calculated as trivalent, with its 4f electrons held in the core, so their moment and levels are left out. Its PAW file is pslibrary's, regenerated with an added f projector that was set by agreement with VASP.", "The gap in r²SCAN is usually too narrow, but the 4f levels that are left out, above all Pr's and Tb's, can really lie inside a wide gap, and make the real one narrower still."], "caution": "Some of these results are doubtful; see the notes after them.", "values": {"surface_energy_J_per_m2": 0.54, "ionisation_energy_eV": 5.8, "electron_affinity_eV": 3.26, "ionisation_energy_hse06_eV": 6.17, "electron_affinity_hse06_eV": 3.04, "gap_at_face_eV": 1.96, "filled_surface_states_above_valence_top_eV": 0.25, "empty_surface_states_below_conduction_bottom_eV": 0.34, "tensile_surface_stress_averaged_over_directions_N_per_m": 0.1, "outer_atoms_move_out_from_slab_middle_A": {"Cl": {"least": 0.07, "greatest": 0.35}}}, "structure": {"cell": {"a": 22.158, "b": 6.982, "c": 7.1, "beta": 98.95}, "sites": [["Pr", "4a", 0, 0.2025, 0], ["Pr", "4a", 0.1533, 0.208, 0.6494], ["Pr", "4a", 0.2997, 0.2105, 0.1339], ["As", "4a", 0.4536, 0.1902, 0.9435], ["S", "4a", 0.0304, 0.4235, 0.6646], ["S", "4a", 0.0736, 0.0546, 0.3287], ["S", "4a", 0.2295, 0.0553, 0.3947], ["S", "4a", 0.3864, 0.0499, 0.4705], ["S", "4a", 0.4187, 0.4164, 0.1294], ["Cl", "4a", 0.1606, 0.3925, 0.0153], ["Cl", "4a", 0.2845, 0.3993, 0.7682]], "relaxed_in": "r²SCAN", "starting_structure": "a calculated one from the Materials Project", "slab": {"atoms": 110, "thickness_A": 17.5, "surface_cell": {"a": 7.1, "b": 22.16, "gamma": 99.0}}}, "ground_state": {"method": "r²SCAN", "program": "our DFT code", "energy_above_hull_meV_per_atom": 0, "magnetic_order_without_4f_moments": "none"}, "notes_on_the_results": {"notes": ["Relaxing forms new As–S bonds of 2.44 Å in place of severed ones.", "It moves Cl atoms by up to 2.2 Å, so the values are of a face that has rearranged, and may no longer end as it was cut.", "The surface energy isn't converged with thickness: a thinner slab gives 0.59 J/m².", "The gap at the face isn't converged with thickness: a thinner slab's is at most 1.50 eV.", "The cut breaks 6.4 Pr–S (2.90 to 3.13 Å), 5.1 Pr–Cl (2.92 to 2.96 Å), 1.3 As–S (2.27 Å) and 1.3 Pr–As (3.54 Å) bonds per nm², besides 1.9 Pr–As (3.56 to 3.73 Å) contacts, for the two new faces together.", "Another cut of this face gives 0.48 J/m²."]}, "run_times": {"this_property": ["The learned potential PET-OMat, first guess at the structure, which DFT may not use (22 atoms): 10 s on 4 vCPUs (Intel Xeon).", "The learned potential PET-OMat, screening and relaxations of candidate slabs, 6 runs (at most 128 atoms): from 71 s (1 face) to 7.3 min (14 faces) on 16 vCPUs (AMD EPYC), summing to 17 min.", "Our DFT code, r²SCAN single point, 29 runs: from 22 s (44 atoms, 16 k-points) to 9.1 min (132 atoms, 20 k-points, cell with vacuum) on 16 vCPUs (AMD EPYC), summing to 54 min.", "Our DFT code, r²SCAN single point, 6 runs (22 atoms): from 23 s to 34 s (both of those: 24 k-points) on 4 vCPUs (AMD EPYC), summing to 2.8 min.", "Our DFT code, r²SCAN relaxation in a fixed cell, 4 runs (3 k-points, cell with vacuum): from 57 s (66 atoms, 6 steps) to 2.0 min (110 atoms, 9 steps) on 16 vCPUs (AMD EPYC), summing to 5.8 min.", "Our DFT code, r²SCAN single point with band energies, 2 runs (110 atoms, 3 k-points, bands at 11 k-points, cell with vacuum): 2.7 to 3.0 min each on 16 vCPUs (AMD EPYC).", "Our DFT code, r²SCAN single point with band energies, 2 runs (22 atoms, bands at 1 k-point): 19 s (15 k-points) and 21 s (25 k-points) on 4 vCPUs (AMD EPYC).", "Our DFT code, HSE06 single point with band energies (22 atoms, 25 k-points, bands at 3 k-points): 4.2 min on 32 vCPUs (AMD EPYC).", "Our DFT code, HSE06 single point, 2 runs (66 atoms, 2 k-points, cell with vacuum): 11 to 14 min each on 32 vCPUs (AMD EPYC).", "Together these used 38 vCPU-hours.", "These runs were for 12 cuts of its faces together."]}}